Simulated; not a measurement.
{"formula": "CaPb2I6", "space_group": "R-3m", "property": "band gap under pressure", "method": {"name": "r²SCAN+rVV10, from cells of slightly less and more volume with the shape and atoms relaxed, at 0 K", "program": "dft", "known_error": "In our tests of r²SCAN on nine mostly stiff crystals without moments, the gap's dE/d ln V was on average 1.0 eV from the measured one and its dE/dP 7 meV per GPa, though a soft crystal's error per GPa can be many times that."}, "notes": ["Its molecules, chains or layers are only weakly bound to one another, so the modulus, and any slope per GPa, is rough.", "The slopes leave out spin–orbit coupling, which can change them.", "The remaining notes are on the crystal's structure and ground state.", "Without spin–orbit coupling, the gap in r²SCAN+rVV10 of a halide of Tl or Pb is typically about 10% too narrow.", "With spin–orbit coupling a gap in r²SCAN+rVV10 is usually too narrow, so it needn't be nearer the real one than the gap without."], "values": {"gap_slope_with_pressure_meV_per_GPa": -111, "gap_slope_with_log_volume_eV": 1.54, "least_direct_gap_slope_with_log_volume_eV": 1.54, "hydrostatic_bulk_modulus_GPa": 13.9}, "structure": {"cell": {"a": 4.529, "c": 63.448}, "sites": [["Ca", "3a", 0, 0, 0], ["Pb", "6c", 0, 0, 0.444], ["I", "6c", 0, 0, 0.0808], ["I", "6c", 0, 0, 0.1927], ["I", "6c", 0, 0, 0.3059]], "relaxed_in": "r²SCAN+rVV10", "starting_structure": "a calculated one, made by putting other elements into a structure from the Materials Project or the Crystallography Open Database and relaxing it with the learned potential PET-OMat"}, "ground_state": {"method": "r²SCAN+rVV10", "program": "dft", "energy_above_hull_meV_per_atom": 2, "band_gap_eV": 2.73, "band_gap_with_spin_orbit_eV": 1.85, "magnetic_order": "none"}, "notes_on_the_results": {"notes": ["With 2% less and more volume (steps of 0.02 in ln V), and the shape and atoms relaxed, the pressure changes by +0.30 and −0.25 GPa, which is a bulk modulus of 13.9 GPa. Each 1% of volume changes a by 0.25% and c by 0.50%.", "The r²SCAN+rVV10 gap changes by −31 meV when squeezed and by +30 meV when stretched, so dE/d ln V is 1.54 eV and dE/dP is −111.3 meV per GPa.", "The gap stays direct, so the least direct gap has nearly the same slope."]}, "run_times": {"this_property": ["r²SCAN+rVV10 relaxation in a fixed cell, 7 runs (9 atoms, 128 k-points): from 8 s (2 steps) to 26 s (3 steps) on 16 vCPUs, summing to 1.7 min.", "r²SCAN+rVV10 single point with band energies, 3 runs (9 atoms, 25 k-points): from 13 s to 21 s (both of those: bands at 15 k-points) on 4 vCPUs (Intel Xeon), summing to 51 s.", "Together these used 30 vCPU-minutes."]}}